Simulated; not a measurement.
{"formula": "Rb4(O2)3", "space_group": "P1", "property": "relaxed structure and formation energy", "method": {"name": "r²SCAN", "program": "dft", "known_error": "On oxides and halides in our tests, it missed measured formation enthalpies by 0.07 eV per atom and volumes by 1% on average. Its competing phases and elements may have used one too. Put on one zero, their energies agreed within 0.13 meV per atom in nine of ten, but about one magnetic run in fifty ended in another state."}, "notes": ["A learned potential took the relaxation's first steps, and DFT finished it. No distortion of lower symmetry was looked for, except any that an order of spins or orbitals brings, so the crystal may be unstable against one.", "The hull is built from a list of measured and predicted phases of these elements, in the same method. Most of those were relaxed by a learned potential and then loosely by DFT, which in a few left the potential's cell as it was.", "The formula unit of a net moment is Rb₂O₃.", "The states at the Fermi level are averaged over about 0.1 eV.", "A label such as Rb1 counts that element's sites, in the structure's order.", "The formation energy is relative to bcc Rb and O₂ molecules.", "r²SCAN can give a metal moments that are too large, or that the real one lacks, and can choose the wrong order."], "caution": "Some of these results are doubtful; see the notes after them.", "values": {"formation_energy_eV_per_atom": -1.016, "energy_above_hull_meV_per_atom": 0, "cohesive_energy_eV_per_atom": 3.02, "band_gap_eV": 0.0, "states_at_fermi_level_per_eV_per_atom": 0.63, "unenhanced_sommerfeld_coefficient_mJ_per_K2_per_mol_of_atoms": 1.5, "density_g_per_cm3": 3.72, "volume_Å3_per_atom": 19.55, "magnetic_order": "ferromagnetic", "kind_of_order_is_decided_in_this_method": false, "net_moment_μB_per_formula_unit": 1.0, "dimensions_of_bonding": 3, "is_polar": true, "nearest_neighbours_Å": {"O–O": 1.37, "Rb–O": 2.76}, "neighbours": {"Rb1, Rb2, Rb3 and Rb7": "8 O at 2.79 to 3.14 Å [more O from 3.39 Å]", "Rb4 and Rb8": "9 O at 2.80 to 3.09 Å", "Rb5 and Rb6": "8 O at 2.76 to 3.15 Å [more O from 3.31 Å]", "O1, O4, O5, O8, O9 and O11": "1 O at 1.37 to 1.39 Å and 5 Rb at 2.76 to 3.06 Å", "O2, O3, O6, O7, O10 and O12": "1 O at 1.37 to 1.39 Å and 6 Rb at 2.84 to 3.15 Å"}, "shortest_distances_of_other_pairs_Å": {"Rb–Rb": 3.65}, "lowest_mixture_of_other_formulas": [{"formula": "RbO2", "space_group": "Immm", "share_of_atoms": 0.6, "formation_energy_eV_per_atom": -0.936, "structure_is_by_analogy": true}, {"formula": "Rb2O2", "space_group": "Immm", "share_of_atoms": 0.4, "formation_energy_eV_per_atom": -1.125, "structure_is_from": "the Materials Project"}], "energy_above_that_mixture_meV_per_atom": -4}, "measured": ["The calculation began from the structure of COD 1537464 (Jansen and Korber, Zeitschrift für anorganische und allgemeine Chemie 598, 163, 1991).", "Measured on Rb2O3 (I-43d): density 3.53 g/cm³ (273 K).", "Measured on Rb2O3 (D7_3, I-43d): density 3.53 g/cm³.", "Measured on Rb2O3 (I-43d): formation enthalpy -527.5 kJ/mol (298 K).", "Measured on Rb2O3 (I-43d): formation enthalpy -508.7 kJ/mol (298 K).", "Measured on Rb2O3 (I-43d): volume 20.03 Å³/atom (diffraction)."], "structure": {"cell": {"a": 7.86, "b": 7.918, "c": 7.929, "alpha": 108.76, "beta": 107.68, "gamma": 109.5}, "sites": [["Rb", "1a", 0, 0, 0], ["Rb", "1a", 0.0148, 0.5128, 0.009], ["Rb", "1a", 0.1264, 0.4082, 0.5231], ["Rb", "1a", 0.4009, 0.2871, 0.8976], ["Rb", "1a", 0.5059, 0.8895, 0.6077], ["Rb", "1a", 0.5258, 0.9097, 0.1191], ["Rb", "1a", 0.6036, 0.3811, 0.4903], ["Rb", "1a", 0.9006, 0.7829, 0.3974], ["O", "1a", 0.0117, 0.6827, 0.7215], ["O", "1a", 0.1992, 0.8291, 0.7649], ["O", "1a", 0.2536, 0.9517, 0.3081], ["O", "1a", 0.2696, 0.0887, 0.481], ["O", "1a", 0.2954, 0.424, 0.2389], ["O", "1a", 0.4493, 0.5872, 0.2526], ["O", "1a", 0.5613, 0.6378, 0.8079], ["O", "1a", 0.7005, 0.6615, 0.9816], ["O", "1a", 0.7255, 0.1863, 0.003], ["O", "1a", 0.7743, 0.3269, 0.1916], ["O", "1a", 0.8079, 0.1296, 0.5393], ["O", "1a", 0.957, 0.1488, 0.7009]], "relaxed_in": "r²SCAN", "before_relaxation": {"source": "a measured one from the Crystallography Open Database", "space_group": "I-43d", "cell": {"a": 9.288}, "sites": [["Rb", "16c", 0.0538, 0.0538, 0.0538], ["O", "24d", 0.3041, 0, 0.25]]}}, "notes_on_the_results": {"notes": ["The crystal's relaxation began in space group I-43d with 20 atoms in the primitive cell, and didn't keep that symmetry.", "Another structure of this formula, one from our own calculations in space group R3c, lies 1 meV per atom below the crystal, which counts as a tie, and has nearly the same volume.", "Another structure of this formula, a measured one (COD 1537464) in space group I-43d, lies 6 meV per atom above the crystal.", "The magnetic order is undecided, since the lowest states are too close to rank with confidence.", "The crystal's O₂ or O₃ groups have unpaired electrons, which r²SCAN spreads into a band. The superoxides of K, Rb and Cs are really insulators (Kováčik et al., 2012, arXiv:1206.1423), and this crystal may well be one too."]}, "run_times": {"relaxation_and_ground_state": ["r²SCAN single point, 4 runs (20 atoms): from 14 s (5×5×5 k-mesh, light settings) to 30 s (128 k-points, spin-polarised, light settings) on 4 vCPUs (AMD EPYC), summing to 81 s.", "r²SCAN single point, 17 runs (spin-polarised): from 16 s (20 atoms, 5×5×5 k-mesh, light settings) to 3.6 min (40 atoms, 128 k-points) on 16 vCPUs (AMD EPYC), summing to 23 min.", "r²SCAN relaxation, 7 runs (spin-polarised): from 14 s (20 atoms, 5×5×5 k-mesh, 4 steps) to 8.7 min (40 atoms, 48 k-points, 16 steps) on 16 vCPUs (AMD EPYC), summing to 17 min.", "r²SCAN single point with band energies, 2 runs (20 atoms, 294 k-points, spin-polarised): 2.8 min (bands at 7 k-points) and 3.8 min (bands at 364 k-points) on 16 vCPUs (AMD EPYC).", "Together these used 12 vCPU-hours."]}}